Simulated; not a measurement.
{"formula": "K6Yb3P5S20", "space_group": "C2/c", "property": "a calculation that gave no result", "of": "relaxed structure and ground state", "method": {"name": "PBEsol", "program": "VASP 6.6.1", "in_general": "The crystal is relaxed with density functional theory in VASP, a plane-wave PAW code, using PBEsol, a GGA functional, with spin. DFT starts from a learned potential's guess (PET-MAD or PET-OMat) where that lies near the starting structure, and from the starting structure too where the guess goes far. A few collinear magnetic orders are tried wherever a moment survives, and the relaxation keeps the starting symmetry unless such an order lowers it. All this is at 0 K, for perfectly ordered crystals, without zero-point energy, spin–orbit coupling, a Hubbard U or long-range dispersion forces. VASP gives the energies, forces and stresses, and our own optimiser moves the atoms and the cell, with the stress corrected for the finite cutoff."}, "notes": ["Its times may leave out other runs that it had begun."], "structure": {"relaxed_in": null, "starting_structure": "a measured one from the Crystallography Open Database", "before_relaxation": {"space_group": "C2/c", "cell": {"a": 27.12, "b": 12.551, "c": 25.193, "beta": 118.94}, "sites": [["K", "8f", 0.0308, 0.1786, 0.0217], ["K", "8f", 0.0686, 0.2107, 0.2303], ["K", "8f", 0.0722, 0.2054, 0.732], ["K", "8f", 0.1682, 0.3326, 0.577], ["K", "8f", 0.1779, 0.4018, 0.3624], ["K", "8f", 0.2178, 0.2899, 0.0736], ["Yb", "8f", 0.0141, 0.4903, 0.8775], ["Yb", "8f", 0.125, 0.0062, 0.4374], ["Yb", "8f", 0.2327, 0.0302, 0.2434], ["P", "8f", 0.0674, 0.2624, 0.4078], ["P", "8f", 0.0831, 0.2621, 0.9056], ["P", "8f", 0.1267, 0.4623, 0.69], ["P", "8f", 0.1697, 0.0006, 0.5947], ["P", "8f", 0.1773, 0.0278, 0.3362], ["S", "8f", 0.021, 0.1267, 0.3848], ["S", "8f", 0.0341, 0.1338, 0.8969], ["S", "8f", 0.0454, 0.356, 0.4604], ["S", "8f", 0.0503, 0.3509, 0.332], ["S", "8f", 0.0505, 0.3483, 0.8263], ["S", "8f", 0.0679, 0.3733, 0.6204], ["S", "8f", 0.0821, 0.4445, 0.2177], ["S", "8f", 0.0863, 0.3658, 0.9706], ["S", "8f", 0.0935, 0.0479, 0.5278], ["S", "8f", 0.0951, 0.0302, 0.3158], ["S", "8f", 0.1503, 0.2248, 0.4515], ["S", "8f", 0.1599, 0.2024, 0.9277], ["S", "8f", 0.163, 0.1311, 0.1393], ["S", "8f", 0.1736, 0.4496, 0.1634], ["S", "8f", 0.1819, 0.3695, 0.7601], ["S", "8f", 0.1911, 0.1003, 0.7954], ["S", "8f", 0.1958, 0.1628, 0.3013], ["S", "8f", 0.2087, 0.1166, 0.6585], ["S", "8f", 0.2154, 0.0325, 0.0523], ["S", "8f", 0.2264, 0.0249, 0.4279]]}}, "notes_on_the_results": {"notes": ["It was stopped before it finished."]}, "run_times": {"this_calculation": ["The learned potential PET-MAD, first guess at the structure, which DFT may not use (136 atoms): 44 s on 4 vCPUs (AMD EPYC).", "VASP, PBEsol single point, unfinished, 2 runs (136 atoms, 3 k-points, spin-polarised, light settings): 10 h each on 32 vCPUs (AMD EPYC).", "Together these used 640 vCPU-hours."]}}